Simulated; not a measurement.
{"formula": "B2CS", "space_group": "I-42d", "property": "point defect", "of": {"defect": "S vacancy"}, "method": {"name": "r²SCAN supercell at one k-point, searched from several starting structures in PBEsol, corrected for its size, and set against HSE06's band edges", "program": "VASP 6.6.1, with our DFT code for the band edges and the permittivity, and pydefect 0.10.1 for the correction", "known_error": "Seven anion vacancies' levels were 0.6 eV from measured ones on average; formation energies were 0.5 eV off for Schottky and Frenkel pairs, nearly all in halides, and a like calculation of neutral oxygen vacancies was 0.8 eV off."}, "notes": ["Charges from +2 to 0 were calculated, in a supercell of 96 atoms whose images lie 9.7 Å apart. There, at one mean-value k-point, away from Γ, VASP relaxed six defect structures with PBEsol, and then, with r²SCAN, the best at each charge that the defect held. A relaxation stops, often at its first step in the second functional, once it is predicted to gain under 4 meV more in the first or 8 meV in the second, and that gain is counted. One that runs out of steps may have up to 50 meV left. The size correction (after Kumagai and Oba) uses a static permittivity of 8.2 to 9.3 by axis.", "The remaining notes are on the crystal's structure and ground state.", "The gap in r²SCAN is typically 20 to 30% too narrow, by our tests."], "caution": "Some of these results are doubtful; see the notes after them.", "values": {"host_band_gap_eV": 2.22, "stable_charges": [2, 1, 0], "further_charges_may_be_stable": true, "transition_levels": [{"charges": "+2/+1", "above_valence_band_eV": 0.37, "below_conduction_band_eV": 1.85}, {"charges": "+1/0", "above_valence_band_eV": 0.88, "below_conduction_band_eV": 1.34}], "formation_energy_with_fermi_level_at_valence_band_top_eV": {"+2": 1.49, "+1": 1.85, "0": 2.74}, "formation_energy_with_fermi_level_in_mid_gap_eV": 2.74, "growth_for_these_energies": {"favours_the_defect": "most", "chemical_potentials_from_elements_at_0_K_eV": {"S": -0.71}, "in_equilibrium_with": ["the phases into which the crystal would decompose, in its place", "solid BS from our own calculations", "solid B₆S from our own calculations"]}, "unpaired_electrons": {"+2": 0, "+1": 1, "0": 0}, "capture_of_a_carrier": {"charge_before": 1, "captures": "electron", "zero_phonon_line_eV": 1.34, "relaxation_energy_eV": 0.22, "mean_phonon_energy_meV": 74, "huang_rhys_factor": 3.0, "classical_barrier_to_nonradiative_capture_eV": 1.4, "emission_peak_if_radiative_eV": 1.11, "emission_width_at_300_K_eV": 0.32}}, "structure": {"cell": {"a": 4.149, "c": 8.201}, "sites": [["B", "8d", 0.1853, 0.25, 0.125], ["C", "4a", 0, 0, 0], ["S", "4b", 0, 0, 0.5]], "relaxed_in": "r²SCAN", "starting_structure": "a calculated one from the Alexandria database"}, "ground_state": {"method": "r²SCAN", "program": "our DFT code", "energy_above_hull_meV_per_atom": 75, "magnetic_order": "none"}, "notes_on_the_results": {"notes": ["Aligned by the mean electrostatic potential, HSE06's valence-band top lies 0.47 eV below r²SCAN's, and its conduction-band bottom 0.12 eV above r²SCAN's, whose gap is 1.63 eV with the supercell's settings. Unless it is said below, a deep level stays put while those edges move, so its depth changes by that edge's shift.", "At a charge of +2, its 4 nearest B (at first 1.96 Å away) move about 0.25 Å outwards. At a charge of +1, with one unpaired electron and 56% of the atoms' spin on four B, its 4 nearest B (at first 1.96 Å away) move about 0.15 Å outwards. At a charge of 0, its 4 nearest B (at first 1.96 Å away) move about 0.1 Å outwards.", "These energies put the crystal 75 meV per atom above its competing phases of other formulas, so it is taken as level with them, which narrows the chemical potentials' range or fixes them.", "At a charge of +1 the defect can capture an electron from the conduction-band bottom, which frees 1.34 eV. The atoms then move, by 0.6 amu^½ Å in mass-weighted distance, and give 0.22 eV to phonons, so the emission peaks at 1.11 eV. Of that relaxation, 0.04 eV is the correction for the cell's size, mostly for the ions' polarisation beyond it. The motion and its forces are only those within the cell. By the forces that set off that motion, the phonons' mean energy is 74 meV, and so the Huang–Rhys factor is 3.0. That makes the band 0.30 eV wide at half its height in the cold, and 0.32 eV at 300 K. The two states' parabolas cross 1.4 eV up, which is the classical barrier to capture without light. Any error in HSE06's gap passes into these energies. Stiff modes rule the phonons' mean energy, so the Huang–Rhys factor is a lower bound. In our tests in GaN, this method's emission peaks were 0.15 to 0.9 eV too low.", "No run was made at a negative charge, since the search stops where PBEsol shows no level of the defect's own for more electrons, so such a state isn't ruled out.", "No growth is in equilibrium with so unstable a crystal. Its own atoms' chemical potentials are on average 0.07 eV higher than those that are used, and one element's may be many times that, which would shift the formation energies, but not the levels.", "The level (+2/+1) lies inside r²SCAN's own valence band, and would leave the gap if it moved with that edge to HSE06's."]}, "run_times": {"this_property": ["Our DFT code, r²SCAN single point (8 atoms, 128 k-points): 4 s on 4 vCPUs (Intel Xeon).", "Our DFT code, HSE06 single point with band energies (8 atoms, 147 k-points, bands at 1 k-point): 2.6 min on 16 vCPUs (Intel Xeon).", "Our DFT code, r²SCAN single point with band energies (8 atoms, 245 k-points, bands at 4 k-points): 5 s on 4 vCPUs (Intel Xeon).", "Our DFT code, r²SCAN DFPT Γ-point phonons, permittivity and Born charges with their ground state (8 atoms, 200 k-points, 11×11×11 k-mesh for the density and further k-points of its own for the field's response): 18 s on 16 vCPUs (AMD EPYC).", "pydefect, finite-size charge corrections, 6 runs: 2 to 5 s each on 4 vCPUs (AMD EPYC), summing to 18 s.", "Its runs, timed or not, include those on the perfect crystal, and any on an element, but not those behind its hull of competing phases."]}}